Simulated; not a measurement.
{"formula": "RbK2In3I6", "space_group": "C2/m", "property": "orbital make-up of the electronic states", "method": {"name": "r²SCAN+rVV10, with Löwdin's projections of the states", "program": "our DFT code", "known_error": "In our tests on 61 crystals, our DFT code and VASP agreed within 0.05 eV on a centre and 1 point on a share nine times in ten, but another choice of orbitals often changes a share by 10 to 60% of itself, and typically moves a centre by 0.1 eV, or by 0.3 for an early metal's d and 0.7 for a metal's p."}, "notes": ["Our DFT code projects the states on free atoms' orbitals, made orthogonal by Löwdin's method, and our own script averages over energy, so counts and shares are approximate.", "A shell's centre is the mean energy of the middle 80% of its filled states, over all its element's atoms, and its marks are the means around their 10% and 90% points. Its count includes its share of the bonds, so a formally empty shell has one too.", "Energies are from the valence-band top, and states are counted down to −17 eV. A shell may have gaps between its marks, so its centre is a mean and needn't be a level. Weight in a distant band can pull a mark far out, and the centre too.", "The shares of the highest filled and the lowest empty state are means over any states that are degenerate with them. Those within 0.3 eV can differ, since a flatter band nearby can outweigh that state.", "The rest of the states lies in shells that aren't named, such as most elements' outer s, or in no orbital, as between the atoms. Most metals' empty p shells aren't projected on, so their neighbours' counts and shares take in part of that weight.", "These states are calculated without spin–orbit coupling, which would split I 5p, In 5p and Rb 4p.", "The remaining notes are on the crystal's structure and ground state.", "The gap of a halide in r²SCAN+rVV10 is typically 25 to 35% too narrow, by our tests."], "structure": {"cell": {"a": 21.646, "b": 4.952, "c": 9.96, "beta": 103.31}, "sites": [["Rb", "2a", 0, 0, 0], ["K", "4i", 0.332, 0, 0.6626], ["In", "2c", 0, 0, 0.5], ["In", "4i", 0.334, 0, 0.1666], ["I", "4i", 0.1666, 0, 0.5871], ["I", "4i", 0.1722, 0, 0.0891], ["I", "4i", 0.4973, 0, 0.7394]], "relaxed_in": "r²SCAN+rVV10", "starting_structure": "a calculated one from the Alexandria database"}, "values": {"filled_shells": {"Rb 4p": {"electrons_per_atom": 6.0, "centre_eV": -10.49, "lower_mark_eV": -10.6, "upper_mark_eV": -10.4}, "K 3p": {"electrons_per_atom": 6.0, "centre_eV": -13.4, "lower_mark_eV": -13.4, "upper_mark_eV": -13.3}, "In 5s": {"electrons_per_atom": 2.0, "centre_eV": -2.56, "lower_mark_eV": -4.0, "upper_mark_eV": -0.1}, "In 5p": {"electrons_per_atom": 0.9, "centre_eV": null, "lower_mark_eV": null, "upper_mark_eV": -1.7}, "I 5p": {"electrons_per_atom": 5.5, "centre_eV": -1.79, "lower_mark_eV": -3.0, "upper_mark_eV": -0.8}}, "shares_within_0.3_eV_of_the_valence_band_top_percent": {"I 5p": 58, "In 5s": 38, "the rest": 3}, "shares_within_0.3_eV_of_the_conduction_band_bottom_percent": {"In 5p": 71, "I 5p": 3, "the rest": 26}, "shares_of_the_highest_filled_state_percent": {"I 5p": 60, "In 5s": 38, "the rest": 2}, "shares_of_the_lowest_empty_state_percent": {"In 5p": 66, "the rest": 34}}, "ground_state": {"method": "r²SCAN+rVV10", "program": "our DFT code", "energy_above_hull_meV_per_atom": 46, "magnetic_order": "none"}, "notes_on_the_results": {"notes": ["Part of In 5p lies far down, among the s bands, which pull its lower mark down to −11.9 eV, and can pull its centre too, which comes out at −3.34 eV, so neither is given as a value.", "The highest energy at which Rb 4p holds most of the states is −10.36 eV, and the next band begins 6.25 eV above that. The highest energy at which K 3p holds most of the states is −13.36 eV, and the next band begins 1.20 eV above that."]}, "run_times": {"this_property": ["Our DFT code, r²SCAN+rVV10 single point with density of states (12 atoms, 75 k-points, 864-point k-mesh for the density of states): 2.1 min on 16 vCPUs (Intel Xeon)."]}}